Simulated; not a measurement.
{"formula": "Ce3UO8", "space_group": "R-3m", "property": "optical response and colour of a metal", "method": {"name": "r²SCAN+U (U = 1 eV on Ce and 1 eV on uranium)", "program": "dft", "known_error": "In our tests on 21 metals, its reflectance near 633 nm missed the measured one by 4 percentage points in the median, but by 19 to 28 in copper, TiN and AuAl₂, and in an earlier test by 38 in VN."}, "notes": ["The spectrum is that of independent particles, without local fields or spin–orbit coupling. The free electrons' damping isn't calculated, but taken as 0.1 eV. The transitions between bands are smeared by 0.1 eV, and their lifetimes, which would smooth peaks and dips, are left out.", "A reflectance is a flat surface's at normal incidence, and the colour is that of its mirror reflection in daylight. They and ε are means over polarisations. The film is free-standing and has that mean ε, and the sunlight is AM1.5G. The sphere is far smaller than the wavelength, and a value for a range is a mean over photon energy.", "The lowest plasmon is taken as the first energy at which ε₁ rises through zero with an ε₂ under 2, or under 5 if that zero is sharp. The strongest peak of energy loss can lie far higher. Over 8 eV ε₁ often grazes zero, so the plasmon can be many eV wide, and another zero could have counted. Its energy hasn't been tested against measurement.", "The remaining notes are on the crystal's structure and ground state.", "The ground state's moments on uranium are the spins alone, without the orbital moments that spin–orbit coupling brings. The real moments on uranium, and their order, may be quite different, or they may vanish.", "r²SCAN+U can choose the wrong magnetic order, or give one to a crystal that really has none."], "caution": "The crystal's structure or ground state is in some doubt; see the notes after the results.", "structure": {"cell": {"a": 3.891, "c": 37.265}, "sites": [["Ce", "3a", 0, 0, 0], ["Ce", "6c", 0, 0, 0.2502], ["U", "3b", 0, 0, 0.5], ["O", "6c", 0, 0, 0.0635], ["O", "6c", 0, 0, 0.1833], ["O", "6c", 0, 0, 0.3128], ["O", "6c", 0, 0, 0.4429]], "relaxed_in": "r²SCAN+U (U = 1 eV on Ce and 1 eV on uranium)", "starting_structure": "a calculated one from the Alexandria database"}, "values": {"unscreened_plasma_energy_of_free_electrons_eV": 0.75, "polarisation_of_plasmon_and_onset": "across c", "lowest_plasmon_eV": 14.18, "interband_onset_eV": null, "reflectance_percent": {"450 nm": 26, "550 nm": 20, "633 nm": 18, "650 nm": 18}, "permittivity_at_633_nm": {"ε1": 6.3, "ε2": 0.26}, "interband_ε2": {"0.5 eV": 1.2, "0.75 eV": 0.89, "1 eV": 0.39, "1.25 eV": 0.48, "1.5 eV": 0.39, "2 eV": 0.24, "3 eV": 3.4, "5 eV": 3.9}, "colour_CIELAB": {"L*": 52, "a*": 1, "b*": -8, "C*": 8}, "sunlight_absorbed_by_an_opaque_piece_percent": 81, "daylight_through_a_10_nm_film_percent": 87, "width_of_hyperbolic_range_eV": null, "absorption_of_a_small_sphere_in_water_um2_per_um3": {"400 to 700 nm": 2.8, "700 to 1350 nm": 0.78}, "mean_interband_ε2_from_800_to_2500_nm": 0.61}, "ground_state": {"method": "r²SCAN+U", "program": "dft", "energy_above_hull_meV_per_atom": 3, "magnetic_order": "ferromagnetic", "kind_of_order_is_decided_in_this_method": false}, "notes_on_the_results": {"notes": ["The free electrons' plasma energy is 0.75 eV (0.9 across c and 0.2 along c). The plasmon is given for light polarised across c, where the crystal conducts best. That polarisation's ε₁ first rises through zero at 0.32 eV, but with an ε₂ of 3.8 that is too damped to count as a plasmon. With such a loss a zero counts only if its width is under a fifth of its energy, and this one's width is 0.22 eV, which depends on the assumed damping. The lowest zero that is sharp, or has little loss, is the plasmon at 14.18 eV.", "Up to 8 eV, the mean ε₂ of the transitions between bands has local peaks of 3.5 at 3.0 eV and 5.7 at 4.2 eV. For light polarised across c, the ε₂ of the transitions between bands is already over 1 at 0.3 eV, the lowest energy that is looked at, so no onset is given. But it falls under 1 higher up. Counting only energies below 5 eV, it stays there longest from 0.51 eV, and that stretch ends at 2.62 eV. A clear window, in which it stays under 1 just above the plasmon, is looked for only where the plasmon lies under 5 eV.", "Between 0.5 and 5 eV, a small sphere of it in water absorbs with its most prominent peak at 3.00 eV, where its cross-section for each volume is 9.8 μm² per μm³ and ε is 5.3 + 3.5i for the polarisation that absorbs most. By 5 eV that cross-section has risen further, to 29. The sphere's plasmon needs ε₁ near −3.5 and a small ε₂.", "From 0.3 eV, the lowest energy that is looked at, to 0.49 eV, ε₁ is negative for one polarisation and positive for another. But to count as hyperbolic it has to be larger in size than ε₂ in both, and no such range is 0.05 eV wide. Within that stretch it comes nearest at 0.30 eV, where ε is −0.76 + 4.0i across c and 8.3 + 2.6i along c.", "These are the figures of the magnetic order that is given, and can change much with that order. The plasma energy and colour can be far off if the moments are false. Correlation, which makes the electrons of a narrow f band heavier, is left out, so the real plasma energies are probably lower. Its magnetic order, with its orbitals, has less symmetry than the structure, and so adds to any difference between polarisations. Domains, or warmth, would average that part out. r²SCAN+U misplaces the f levels of Ce and uranium, so the transitions from or to them are unreliable.", "The order of its spins splits polarisations that the structure makes alike, so its contrast between polarisations and any hyperbolic range may owe something to that order, and aren't given as values.", "The remaining notes are on the crystal's structure and ground state.", "The magnetic order is undecided, since the lowest states are too close to rank with confidence.", "An order of the f orbitals strains the crystal by up to 0.7%, which is averaged out in the structure that is given.", "The crystal comes out as a metal with its U, which suits insulators: a U favours moments, and an order of charges or orbitals that would open a gap can be missed."]}, "run_times": {"this_property": ["r²SCAN+U single point with independent-particle optics (12 atoms, 676 k-points, 99 empty bands, k·p interpolation between the k-points, spin-polarised): 44 min on 16 vCPUs (Intel Xeon)."]}}